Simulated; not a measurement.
{"formula": "MgSeO4·H2O", "space_group": "C2/c", "property": "Seebeck coefficient against doping and temperature", "of": {"carriers": "electrons"}, "method": {"name": "Boltzmann equation at a constant relaxation time, on HSE06's bands with spin–orbit coupling, as our own script fitted them to its levels and r²SCAN's", "program": "The DFT code and BoltzTraP2 26.3.1", "known_error": "In our only tests with gaps over 1 eV in r²SCAN, on three oxides and TiCoSb, whose gaps reach 2.2 eV, it fell short of all 14 measured coefficients, typically by a third."}, "notes": ["BoltzTraP2 interpolated the bands from 117 k-points that symmetry leaves distinct, and misses further points near the edges by about 1 meV.", "Each mass is that of one parabolic band with as many electrons and the same conductivity or Seebeck coefficient.", "The values without an axis are for grains of all orientations side by side. In so low a symmetry the axes are the conductivity's principal ones, which are found anew at each doping and temperature.", "While one sign of carrier conducts, the coefficient depends on how the relaxation time changes with energy, and not on its length. The second set of values has scattering in proportion to the density of states, which in doped crystals missed measurements by more, nearly always falling short, and sometimes had the wrong sign.", "The highest power factor is sought among the dopings of 10¹⁷ to 10²¹ per cm³ that give the coefficient the carriers' own sign, and leave the Fermi level within 0.5 eV of the gap.", "Doping only moves the Fermi level in the static crystal's bands, which is crude at 10²¹ per cm³. Phonon drag and polarons are left out, and whether the crystal can be so doped or so heated isn't calculated.", "The remaining notes are on the crystal's structure and ground state.", "The gap in r²SCAN is typically 20 to 30% too narrow, by our tests."], "caution": "Some of these results are doubtful; see the notes after them.", "structure": {"cell": {"a": 6.954, "b": 8.146, "c": 7.629, "beta": 116.55}, "sites": [["Mg", "4c", 0.25, 0.25, 0], ["H", "8f", 0.0807, 0.0514, 0.7026], ["Se", "4e", 0, 0.4162, 0.25], ["O", "4e", 0, 0.8759, 0.25], ["O", "8f", 0.0176, 0.3029, 0.0815], ["O", "8f", 0.2165, 0.4669, 0.8496]], "relaxed_in": "r²SCAN", "starting_structure": "a calculated one from the Materials Project"}, "values": {"net_doping_per_cm3": [1e+18, 1e+19, 1e+20, 1e+21], "seebeck_coefficient_microvolt_per_K": {"300 K": [-410, -218, -72, null], "600 K": [-500, -305, -129, null], "900 K": [-554, -357, -172, null]}, "seebeck_coefficient_with_scattering_by_density_of_states_microvolt_per_K": {"300 K": [-360, -174, -46, null], "600 K": [-450, -256, -90, null], "900 K": [-502, -306, -126, null]}, "seebeck_coefficient_by_axis_microvolt_per_K": {"best conducting": {"300 K": [-410, -218, -72, null], "600 K": [-501, -305, -130, null], "900 K": [-554, -357, -172, null]}, "second": {"300 K": [-410, -218, -72, null], "600 K": [-500, -305, -130, null], "900 K": [-554, -358, -173, null]}, "third": {"300 K": [-409, -218, -72, null], "600 K": [-500, -304, -129, null], "900 K": [-554, -357, -172, null]}}, "conductivity_over_relaxation_time_1e18_per_ohm_m_s": {"300 K": [0.053, 0.53, 5.0, null], "600 K": [0.051, 0.51, 4.9, null], "900 K": [0.049, 0.49, 4.7, null]}, "conductivity_over_relaxation_time_by_axis_1e18_per_ohm_m_s": {"best conducting": {"300 K": [0.055, 0.55, 5.2, null], "600 K": [0.053, 0.53, 5.1, null], "900 K": [0.051, 0.51, 5.0, null]}, "second": {"300 K": [0.055, 0.55, 5.2, null], "600 K": [0.053, 0.53, 5.1, null], "900 K": [0.051, 0.51, 4.9, null]}, "third": {"300 K": [0.048, 0.48, 4.6, null], "600 K": [0.047, 0.46, 4.5, null], "900 K": [0.045, 0.45, 4.3, null]}}, "fermi_level_above_the_conduction_band_bottom_eV": {"300 K": [-0.06, 0.01, 0.14, null], "600 K": [-0.17, -0.05, 0.13, null], "900 K": [-0.31, -0.12, 0.1, null]}, "conductivity_mass_in_electron_masses": {"300 K": [0.53, 0.54, 0.56, null], "600 K": [0.55, 0.55, 0.58, null], "900 K": [0.57, 0.58, 0.59, null]}, "seebeck_mass_in_electron_masses": {"300 K": [0.52, 0.52, 0.53, null], "600 K": [0.53, 0.53, 0.54, null], "900 K": [0.53, 0.53, 0.54, null]}, "highest_power_factor_over_relaxation_time_1e10_W_per_m_K2_s": {"300 K": 3.0, "600 K": 8.2, "900 K": 15}, "doping_at_that_power_factor_per_cm3": {"300 K": 3e+19, "600 K": 9e+19, "900 K": 2e+20}, "seebeck_coefficient_at_that_power_factor_microvolt_per_K": {"300 K": -130, "600 K": -134, "900 K": -138}, "gap_of_these_bands_eV": 5.88}, "ground_state": {"method": "r²SCAN", "program": "dft", "energy_above_hull_meV_per_atom": 0, "magnetic_order": "none"}, "notes_on_the_results": {"notes": ["The bands are r²SCAN's, corrected by a fit to HSE06's own levels at 40 k-points. Near the edges the fit misses a point that is left out of it by about 1 meV, on average.", "The bands have a gap of 5.88 eV, against a gap of 4.56 eV in r²SCAN with spin–orbit coupling.", "Within 0.3 eV of their bottom, the conduction bands have minima at Γ (one valley).", "A null Seebeck coefficient at one doping is where the Fermi level would lie over 0.5 eV beyond the gap, which wasn't calculated."]}, "run_times": {"this_property": ["r²SCAN+SOC single point with band energies, 4 runs (18 atoms, 48 k-points): from 9 s (bands at 5 k-points) to 21 s (bands at 70 k-points) on 16 vCPUs (AMD EPYC), summing to 60 s.", "Gaussian-process model of a hybrid's correction to the bands, 3 runs: 1 to 2 s each on 4 vCPUs (AMD EPYC), summing to 4 s.", "HSE06+SOC single point with band energies, 2 runs (18 atoms, 3×3×3 k-mesh, light settings): 81 s (bands at 12 k-points) and 97 s (bands at 18 k-points) on 16 vCPUs (AMD EPYC).", "BoltzTraP2, band interpolation and Boltzmann transport (18 atoms, 11 bands, 117 irreducible k-points): 8 s on 4 vCPUs (AMD EPYC).", "BoltzTraP2, band interpolation and search for valleys (18 atoms, 11 bands, 117 irreducible k-points): 4 s on 4 vCPUs (AMD EPYC).", "Together these used 65 vCPU-minutes."]}}